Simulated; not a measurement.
{"formula": "ErTiGe", "space_group": "P4/nmm", "property": "surface energy and work function", "of": {"face": "(1 0 1)", "terminations": ["Er, with Er at 0.69 Å beneath it as cut", "Ti, with 2 Ge at 0.89 Å beneath it as cut"]}, "method": {"name": "r²SCAN on a slab", "program": "our DFT code", "known_error": "In our r²SCAN tests on four faces of Fe and Ni, work functions were 0.25 to 1.0 eV too low, and Fe's mean surface energy matched measurement; other magnets' are untested."}, "notes": ["The slab was started in the crystal's magnetic order, and no other was tried at the face.", "The surface stress is rough: in our test on one face of a metal, it went from 0.8 to 1.9 N/m with the mesh and the thickness.", "The moments are sizes, for each element's outermost atoms, however deep those lie. Each is within a sphere whose radius is about 0.4 of its atom's shortest bond, so a change in that bond at the face changes the value by that alone.", "The slab's two sides differ, so its energy and stress are their means, and any pair of numbers is in the order of the terminations.", "The slab is bare and stoichiometric. A learned potential (PET-OMat) chose its cut and starting positions, from which r²SCAN relaxed it, with its middle held. A reconstruction may have been missed, and no other thickness was tried.", "The remaining notes are on the crystal's structure and ground state.", "Er is calculated as trivalent, with its 4f electrons held in the core, so their moment and levels are left out. Its PAW file is pslibrary's, regenerated with an added f projector that was set by agreement with VASP.", "r²SCAN can give a metal moments that are too large, or that the real one lacks, and can choose the wrong order."], "caution": "The crystal's structure or ground state is in some doubt; see the notes after the results.", "structure": {"origin_choice": 2, "cell": {"a": 4.015, "c": 7.628}, "sites": [["Er", "2c", 0.25, 0.25, 0.3473], ["Ti", "2a", 0.75, 0.25, 0], ["Ge", "2c", 0.25, 0.25, 0.7535]], "relaxed_in": "r²SCAN", "starting_structure": "a measured one from the Crystallography Open Database", "slab": {"atoms": 18, "thickness_A": 10.7, "surface_cell": {"a": 4.01, "b": 8.62, "gamma": 90.0}}}, "values": {"mean_surface_energy_J_per_m2": 1.78, "work_function_eV": [3.23, 3.65], "mean_tensile_surface_stress_averaged_over_directions_N_per_m": 0.7, "outer_atoms_move_out_from_slab_middle_A": [{"Er": -0.07}, {"Ti": -0.23}], "moment_within_spheres_of_topmost_atoms_μB": [{"Ti": 1.04}, {"Ti": 0.99}], "their_moment_within_spheres_in_the_crystal_μB": [{"Ti": 0.72}, {"Ti": 0.72}]}, "ground_state": {"method": "r²SCAN", "program": "our DFT code", "energy_above_hull_meV_per_atom": 0, "magnetic_order_without_4f_moments": "ferromagnetic"}, "notes_on_the_results": {"notes": ["The cut breaks 14.4 Er–Ge (2.94 to 3.10 Å), 11.6 Er–Ti (3.32 Å), 5.8 Er–Er (3.67 Å), 5.8 Ti–Ge (2.75 Å) and 5.8 Ti–Ti (2.84 Å) bonds per nm², for the two new faces together.", "Another cut of this face gives 1.76 J/m².", "The remaining notes are on the crystal's structure and ground state.", "Learned potentials relaxed some other structures of this formula and put them higher, and DFT didn't calculate them, so one may still be lower."]}, "run_times": {"this_property": ["The learned potential PET-OMat, first guess at the structure, which DFT may not use (6 atoms): 12 s on 4 vCPUs (AMD EPYC).", "The learned potential PET-OMat, screening and relaxations of candidate slabs, 3 runs (at most 96 atoms): from 33 s (1 face) to 99 s (12 faces) on 16 vCPUs, summing to 2.8 min.", "Our DFT code, r²SCAN relaxation in a fixed cell, 4 runs (spin-polarised, cell with vacuum): from 16 s (12 atoms, 81 k-points, 4 steps) to 2.9 min (18 atoms, 45 k-points, 6 steps) on 16 vCPUs, summing to 4.7 min.", "Our DFT code, r²SCAN single point, 7 runs (spin-polarised): from 18 s (6 atoms, 1,764 k-points) to 4.3 min (18 atoms, 98 k-points, cell with vacuum) on 16 vCPUs, summing to 9.5 min.", "Together these used 4.6 vCPU-hours.", "These runs were for 4 cuts of its faces together."]}}